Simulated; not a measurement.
{"formula": "AgMnO4", "space_group": "P2_1/c", "property": "point defect", "of": {"defect": "C on O's site", "site": ["O", "4e", 0.1973, 0.646, 0.0892]}, "method": {"name": "HSE06 supercell at one k-point, with the atoms held where r²SCAN left them after a search in PBEsol, and corrected for its size", "program": "VASP 6.6.1, with our DFT code for the band gap and the permittivities, and pydefect 0.10.1 for the correction", "known_error": "Only two deep acceptors' levels were checked, which were 0.06 and 0.13 eV deeper than measured."}, "notes": ["The remaining notes are on the crystal's structure and ground state.", "r²SCAN puts Cu's and Ag's filled d levels too high, so such a compound's gap is typically 0.8 to 1.5 eV too narrow, and can close."], "caution": "Some of these results are doubtful; see the notes after them.", "values": {"stable_charges": null, "transition_levels": null}, "structure": {"cell": {"a": 5.568, "b": 8.269, "c": 8.687, "beta": 126.11}, "sites": [["Ag", "4e", 0.0986, 0.0395, 0.343], ["Mn", "4e", 0.3915, 0.6884, 0.6532], ["O", "4e", 0.1973, 0.646, 0.0892], ["O", "4e", 0.23, 0.5612, 0.4826], ["O", "4e", 0.2818, 0.2264, 0.788], ["O", "4e", 0.4212, 0.6152, 0.8369]], "relaxed_in": "r²SCAN", "starting_structure": "a measured one from the Crystallography Open Database"}, "ground_state": {"method": "r²SCAN", "program": "our DFT code", "energy_above_hull_meV_per_atom": 75, "magnetic_order": "none"}, "notes_on_the_results": {"notes": ["Charges from +2 to −2 were calculated, in a supercell of 96 atoms whose images lie 11.1 Å apart. There, at one mean-value k-point, away from Γ, VASP relaxed 20 defect structures with PBEsol, and then, with r²SCAN, the best at each charge that the defect held. A relaxation stops, often at its first step in the second functional, once it is predicted to gain under 4 meV more in the first or 8 meV in the second, and that gain is counted. One that runs out of steps may have up to 50 meV left. The size correction (after Kumagai and Oba) uses a static permittivity of 9.5 to 12.7 by axis. Of three sites it is on the one that is lowest at a charge of −2, by 0.01 and 0.46 eV in PBEsol. Its other charges were started only there, and on another site its levels may differ. Of the four sites that O has, only three were calculated.", "VASP then ran HSE06 on four of the defect's structures and on the perfect cell, with the atoms held. Those are the states that were stable in r²SCAN or might become so, and the hybrid hasn't tested any other charge. The valence-band top is the perfect cell's highest level, moved by r²SCAN's step from its k-point to the true top, and the gap of 1.4 eV is HSE06's by our DFT code.", "Its levels in HSE06 aren't settled, since not every run finished soundly.", "Counting from the valence-band top, the study from r²SCAN's energies, in the same gap, has (+2/+1) at 0.37 eV; (+1/0) at 1.02 eV.", "These further numbers aren't settled. By HSE06's own states, at +2, 0 and −1, (+2/0) lies 0.01 eV above the valence-band top, and (0/−1) lies 0.33 eV below the conduction-band bottom.", "Another form of this crystal is 5 meV per atom lower, so this one may be unstable to a distortion that this supercell can't hold."]}, "run_times": {"this_property": ["Our DFT code, r²SCAN single point (24 atoms, 36 k-points): 14 s on 4 vCPUs (Intel Xeon 6975P-C).", "Our DFT code, HSE06 single point with band energies (24 atoms, 54 k-points, bands at 2 k-points): 3.3 min on 16 vCPUs (AMD EPYC).", "Our DFT code, r²SCAN single point with band energies (24 atoms, 60 k-points, bands at 4 k-points): 20 s on 16 vCPUs (Intel Xeon).", "Our DFT code, r²SCAN DFPT Γ-point phonons, permittivity and Born charges with their ground state (24 atoms, 120 k-points, further k-points of its own for the field's response): 10 min on 16 vCPUs (Intel Xeon).", "pydefect, finite-size charge corrections, 24 runs: 2 to 4 s each on 4 vCPUs, summing to 67 s.", "Its runs, timed or not, include those on the perfect crystal, and the semilocal search for the defect's structures."]}}